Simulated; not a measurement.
{"formula": "BaPtGa3", "space_group": "I4mm", "property": "relaxed structure and formation energy", "method": {"name": "r²SCAN", "program": "our DFT code", "known_error": "On alloys and other crystals with few anions or none in our tests, it missed measured formation enthalpies by 0.05 eV per atom and volumes by 1.5% on average. Its competing phases and elements may have used one too. Put on one zero, their energies agreed within 0.13 meV per atom in nine of ten, but about one magnetic run in fifty ended in another state."}, "notes": ["A learned potential took the relaxation's first steps, and DFT finished it. No distortion of lower symmetry was looked for, except any that an order of spins or orbitals brings, so the crystal may be unstable against one.", "The values with spin–orbit coupling rest on a further run, with no atom moved. All the others leave it out. In our tests on six compounds, our DFT code and VASP differed by 0.01 eV per atom on average in the coupling's effect on the formation energy.", "The hull is built from a list of measured and predicted phases of these elements, in the same method. Most of those were relaxed by a learned potential and then loosely by DFT, which in a few left the potential's cell as it was.", "In our tests the cohesive energies of 22 transition metals missed by 0.4 eV per atom on average, and a compound carries its elements' errors in proportion.", "The states at the Fermi level are averaged over about 0.1 eV.", "A label such as Ga1 counts that element's sites, in the structure's order.", "The formation energy is relative to bcc Ba, fcc Pt and α-Ga.", "Our list of phases has no other structure of this formula, so none was compared."], "structure": {"cell": {"a": 4.522, "c": 10.679}, "sites": [["Ba", "2a", 0, 0, 0], ["Pt", "2a", 0, 0, 0.365], ["Ga", "2a", 0, 0, 0.606], ["Ga", "4b", 0, 0.5, 0.2512]], "relaxed_in": "r²SCAN", "before_relaxation": {"source": "a calculated one from the Alexandria database", "space_group": "I4mm", "cell": {"a": 4.571, "c": 10.758}, "sites": [["Ba", "2a", 0, 0, 0], ["Pt", "2a", 0, 0, 0.3651], ["Ga", "2a", 0, 0, 0.6053], ["Ga", "4b", 0, 0.5, 0.2517]]}}, "values": {"formation_energy_eV_per_atom": -0.706, "energy_above_hull_meV_per_atom": 8, "cohesive_energy_eV_per_atom": 3.95, "band_gap_eV": 0.0, "states_at_fermi_level_per_eV_per_atom": 0.46, "unenhanced_sommerfeld_coefficient_mJ_per_K2_per_mol_of_atoms": 1.07, "density_g_per_cm3": 8.24, "volume_Å3_per_atom": 21.83, "magnetic_order": "none", "formation_energy_with_spin_orbit_eV_per_atom": -0.695, "band_gap_with_spin_orbit_eV": 0.0, "states_at_fermi_level_with_spin_orbit_per_eV_per_atom": 0.46, "dimensions_of_bonding": 3, "is_polar": true, "nearest_neighbours_Å": {"Pt–Ga": 2.57, "Ba–Ga": 3.39}, "neighbours": {"Ba": "12 Ga (4 at 3.39, 4 at 3.49 and 4 at 3.51 Å) and 4 Pt at 3.51 Å", "Pt": "5 Ga at 2.57 Å and 4 Ba at 3.51 Å", "Ga1": "1 Pt at 2.57 Å, 4 Ga at 2.74 Å and 4 Ba at 3.39 Å", "Ga2": "2 Pt at 2.57 Å, 6 Ga (2 at 2.74 and 4 at 3.20 Å) and 4 Ba (2 at 3.49 and 2 at 3.51 Å)"}, "lowest_mixture_of_other_formulas": [{"formula": "BaGa4", "space_group": "I4/mmm", "share_of_atoms": 0.5, "formation_energy_eV_per_atom": -0.509, "structure_is_from": "the Materials Project"}, {"formula": "BaPt2Ga2", "space_group": "P2_1/c", "share_of_atoms": 0.5, "formation_energy_eV_per_atom": -0.92, "structure_is_from": "the Materials Project"}], "energy_above_that_mixture_meV_per_atom": 8}, "notes_on_the_results": {"notes": ["The relaxed crystal is itself among the listed phases, one built by analogy with a form of CaPtGa₃.", "No moments survive from a start with parallel spins."]}, "run_times": {"relaxation_and_ground_state": ["The learned potential PET-MAD, first guess at the structure, which DFT may not use (5 atoms): 18 s on 4 vCPUs (AMD EPYC).", "Our DFT code, r²SCAN single point, 4 runs (5 atoms): from 7 s (288 k-points, light settings) to 13 s (864 k-points) on 4 vCPUs (AMD EPYC), summing to 39 s.", "Our DFT code, r²SCAN relaxation (5 atoms, 400 k-points, 5 steps): 21 s on 4 vCPUs (AMD EPYC).", "Our DFT code, r²SCAN single point with band energies (5 atoms, 400 k-points, bands at 184 k-points): 23 s on 4 vCPUs (AMD EPYC).", "Our DFT code, r²SCAN single point with density of states (5 atoms, 243 k-points, 1,944-point k-mesh for the density of states): 21 s on 4 vCPUs (AMD EPYC).", "Our DFT code, r²SCAN+SOC single point with density of states (5 atoms, 243 k-points, 1,944-point k-mesh for the density of states): 22 s on 16 vCPUs (AMD EPYC).", "Together these used 14 vCPU-minutes."]}}